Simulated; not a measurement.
{"material": "ZrPt₃ on SiGe(110)", "family": "metallic compounds on silicon and germanium", "design": {"semiconductor": "SiGe", "face": "(110)", "contact": "ZrPt3"}, "name": "ZrPt₃ on SiGe(110)", "semiconductor": "SiGe", "semiconductor_face": "(110)", "contact": "ZrPt3", "contact_structure": "relaxed from COD 1522858", "contact_space_group": "Pm-3m", "spin": "none, so any magnetic order is left out", "terminating_element": null, "segregated_element": null, "method": "Periodic cells of alternating semiconductor and contact, each with two interfaces and its own orientation of the contact, which takes the strain. The learned potential PET-MAD chose each cell's endings and arrangement. Our DFT code then relaxed all but the semiconductor's middle in r²SCAN (PAW, 480 eV). A barrier joins r²SCAN's Fermi level to the bulk's HSE06 band edges through the electrostatic potential in that middle, with spin–orbit coupling in the valence edge. It and the interface energy are means of the cell's two interfaces. The interface energy is against the bulk semiconductor and the strained contact, whose strain energy is the learned potential's, at the chemical potentials given, which are in the middle of any range that is left free, and against the pure element for any added atoms. That with no reservoir has each cell at the potentials that favour it least, of those that the two crystals allow. A relaxation has settled once its forces are under 0.12 eV/Å and the next step promises under 0.03 eV, or once they are under 0.35 eV/Å and two steps have gained under 0.03 eV.", "check_against_measurements": {"summary": "This method failed its comparison with measurements on such contacts. Against published barriers of 12 compound contacts on Si and Ge, half of them sputtered nitrides and most with one reading, it was 0.30 eV off (root mean square). The difference between two contacts was 0.36 eV off, which is worse than the 0.26 eV of predicting none, and had the right sign in only 7 of 18 pairs that differ by 0.2 eV or more. Three of the nitrides, including the worst miss, had an amorphous layer at the interface, which the calculation lacks, but it fails without them too. SiGe and interface energies are unchecked. So these values are this method's, and aren't known to be a real contact's.", "properties": {}}, "notes": ["every interface is clean and at 0 K; the search lets the outer 3 to 4 Å of each crystal mix, which for a reactive metal can take up most or all of the contact, as that may be only 11 Å thick", "the search is short and can miss the lowest arrangement, and the barriers have no image lowering or band bending", "the k-mesh is shifted to leave out the zone's centre, so states at a band's very edge aren't sampled; a negative barrier means that the Fermi level lies in the band, and its size is rough", "VASP supplied the band edges' small steps from the k-mesh to the true extrema, and the spin–orbit shift", "SiGe is an ordered crystal, which stands for the alloy with equal parts"], "caution": "Some of these results are doubtful; see the notes after them.", "electron_barrier_eV": 0.73, "hole_barrier_eV": 0.31, "hse06_band_gap_eV": 1.03, "interface_energy_J_per_m2": 0.32, "interface_energy_with_no_reservoir_J_per_m2": 0.92, "values_are": "means over the cells", "cells_without_a_result": 0, "barrier_standard_error_eV": 0.09, "barrier_standard_error_is": "from these cells' scatter", "chemical_potentials_against_the_elements_eV": {"Si": 0.01, "Ge": 0.01, "Zr": -2.23, "Pt": -0.73}, "cells": [{"contact_face": "(110)", "contact_strains_percent": [-2.5, -2.5], "area_angstrom2": 43.5, "formula": "Ge26Pt29Si26Zr8", "electron_barrier_eV": 0.87, "hole_barrier_eV": 0.17, "interface_energy_J_per_m2": 0.29, "rough_electron_barriers_at_the_semiconductors_upper_and_lower_faces_from_the_field_in_its_middle_eV": [1.01, 0.72], "k_mesh": [4, 4, 1], "largest_force_eV_per_angstrom": 0.07, "relaxation_settled": true, "thickest_mixed_layer_angstrom": 1.3, "contact_atoms": 37, "contact_atoms_over_3.6_angstrom_from_the_semiconductors": 18, "structure_from_the_learned_potential": {"lattice_angstrom": [[3.921, 5.545, 0.0], [-3.921, 5.545, 0.0], [-0.31, -3.927, 38.905]], "species": ["Pt", "Pt", "Zr", "Zr", "Pt", "Pt", "Pt", "Pt", "Si", "Si", "Pt", "Pt", "Ge", "Ge", "Si", "Si", "Ge", "Ge", "Ge", "Ge", "Si", "Si", "Si", "Si", "Ge", "Ge", "Si", "Si", "Ge", "Ge", "Si", "Si", "Ge", "Ge", "Si", "Si", "Ge", "Ge", "Si", "Si", "Ge", "Ge", "Si", "Si", "Ge", "Ge", "Si", "Si", "Ge", "Ge", "Si", "Ge", "Ge", "Si", "Ge", "Si", "Si", "Ge", "Si", "Ge", "Ge", "Pt", "Pt", "Pt", "Si", "Zr", "Pt", "Zr", "Pt", "Pt", "Pt", "Pt", "Pt", "Pt", "Pt", "Zr", "Zr", "Pt", "Pt", "Pt", "Pt", "Pt", "Pt", "Zr", "Zr", "Pt", "Pt", "Pt", "Pt"], "cartesian_positions_angstrom": [[0.015, 6.431, -15.642], [0.017, 0.886, -15.643], [0.016, 9.194, -15.525], [0.017, 3.649, -15.525], [-1.946, 5.112, -14.05], [1.975, 5.112, -14.05], [-1.94, 7.881, -13.721], [1.979, 7.882, -13.722], [0.018, 0.972, -13.241], [0.018, 6.516, -13.239], [0.008, 4.412, -12.087], [0.009, 9.957, -12.087], [1.97, 3.109, -11.401], [-1.951, 3.109, -11.401], [0.008, 5.497, -9.991], [0.008, -0.047, -9.992], [-1.951, 6.882, -9.701], [1.969, 6.882, -9.701], [0.005, 9.715, -7.918], [0.006, 4.17, -7.918], [1.964, 2.772, -7.81], [-1.956, 2.772, -7.81], [-3.918, 5.529, -5.918], [0.002, 5.528, -5.918], [-1.956, 6.921, -5.864], [1.964, 6.921, -5.864], [-1.96, 8.317, -3.921], [-1.96, 2.772, -3.921], [0.0, 9.703, -3.921], [0.0, 4.158, -3.921], [0.0, 0.0, -1.96], [0.0, 5.545, -1.96], [-1.96, 6.931, -1.96], [1.96, 6.931, -1.96], [-1.96, 8.317, 0.0], [-1.96, 2.772, 0.0], [0.0, 9.703, 0.0], [0.0, 4.158, 0.0], [-3.921, 5.545, 1.96], [0.0, 5.545, 1.96], [-1.96, 6.931, 1.96], [1.96, 6.931, 1.96], [1.96, 2.772, 3.921], [-1.96, 2.772, 3.921], [0.0, 9.703, 3.921], [0.0, 4.158, 3.921], [-3.931, 5.512, 5.903], [0.003, 5.555, 5.904], [-1.982, 6.924, 5.9], [1.976, 6.926, 5.854], [-1.917, 2.816, 7.765], [-0.026, 9.613, 7.844], [0.022, 4.214, 7.91], [-2.012, 8.26, 7.911], [2.052, 6.952, 9.647], [-0.036, 10.968, 9.806], [0.007, 5.688, 9.866], [-2.042, 6.93, 9.945], [-1.009, 2.344, 11.672], [-0.644, 9.79, 11.914], [0.352, 4.756, 12.075], [1.455, 2.529, 12.109], [-2.301, 3.856, 13.006], [1.751, 6.567, 13.202], [-2.281, 6.153, 13.438], [-0.383, 8.058, 14.376], [-0.304, 5.275, 14.534], [-0.218, 2.522, 14.514], [3.633, 5.242, 14.591], [1.654, 6.649, 16.011], [-2.256, 3.854, 16.015], [-2.241, 6.692, 16.028], [1.672, 3.865, 16.03], [-0.288, 8.04, 17.463], [-0.301, 2.492, 17.464], [-0.288, 5.259, 17.474], [3.62, 5.265, 17.475], [1.666, 6.644, 18.946], [-2.256, 6.641, 18.943], [1.664, 3.88, 18.952], [-2.253, 3.877, 18.938], [-0.295, 5.255, 20.434], [3.628, 5.255, 20.435], [-0.294, 2.488, 20.372], [-0.294, 8.033, 20.363], [1.666, 3.89, 21.892], [-2.255, 3.89, 21.886], [-2.253, 6.642, 21.874], [1.667, 6.641, 21.873]]}, "structure_relaxed_in_r2scan": {"lattice_angstrom": [[3.921, 5.545, 0.0], [-3.921, 5.545, 0.0], [-0.268, -3.728, 38.823]], "species": ["Pt", "Pt", "Zr", "Zr", "Pt", "Pt", "Pt", "Pt", "Si", "Si", "Pt", "Pt", "Ge", "Ge", "Si", "Si", "Ge", "Ge", "Ge", "Ge", "Si", "Si", "Si", "Si", "Ge", "Ge", "Si", "Si", "Ge", "Ge", "Si", "Si", "Ge", "Ge", "Si", "Si", "Ge", "Ge", "Si", "Si", "Ge", "Ge", "Si", "Si", "Ge", "Ge", "Si", "Si", "Ge", "Ge", "Si", "Ge", "Ge", "Si", "Ge", "Si", "Si", "Ge", "Si", "Ge", "Ge", "Pt", "Pt", "Pt", "Si", "Zr", "Pt", "Zr", "Pt", "Pt", "Pt", "Pt", "Pt", "Pt", "Pt", "Zr", "Zr", "Pt", "Pt", "Pt", "Pt", "Pt", "Pt", "Zr", "Zr", "Pt", "Pt", "Pt", "Pt"], "cartesian_positions_angstrom": [[0.005, 6.267, -15.571], [0.005, 0.722, -15.571], [0.005, 9.04, -15.486], [0.005, 3.493, -15.485], [-1.956, 4.86, -13.984], [1.965, 4.86, -13.985], [-1.954, 7.588, -13.886], [1.964, 7.588, -13.886], [0.005, 0.85, -13.174], [0.005, 6.385, -13.176], [0.006, 4.419, -11.93], [0.004, 9.971, -11.932], [1.97, 3.009, -11.581], [-1.96, 3.01, -11.583], [0.003, 5.533, -9.888], [0.002, -0.009, -9.888], [-1.957, 6.919, -9.712], [1.963, 6.92, -9.713], [0.002, 9.735, -7.857], [0.002, 4.188, -7.856], [1.963, 2.803, -7.801], [-1.959, 2.804, -7.802], [-3.92, 5.553, -5.886], [0.001, 5.553, -5.886], [-1.959, 6.938, -5.867], [1.962, 6.938, -5.867], [-1.96, 8.317, -3.921], [-1.96, 2.772, -3.921], [0.0, 9.703, -3.921], [0.0, 4.158, -3.921], [0.0, 0.0, -1.96], [0.0, 5.545, -1.96], [-1.96, 6.931, -1.96], [1.96, 6.931, -1.96], [-1.96, 8.317, 0.0], [-1.96, 2.772, 0.0], [0.0, 9.703, 0.0], [0.0, 4.158, 0.0], [-3.921, 5.545, 1.96], [0.0, 5.545, 1.96], [-1.96, 6.931, 1.96], [1.96, 6.931, 1.96], [1.96, 2.772, 3.921], [-1.96, 2.772, 3.921], [0.0, 9.703, 3.921], [0.0, 4.158, 3.921], [-3.933, 5.511, 5.893], [0.001, 5.548, 5.901], [-1.982, 6.918, 5.891], [1.971, 6.923, 5.843], [-1.924, 2.806, 7.738], [-0.034, 9.599, 7.82], [0.02, 4.199, 7.896], [-2.014, 8.247, 7.889], [2.039, 6.949, 9.628], [-0.043, 10.967, 9.767], [-0.005, 5.673, 9.845], [-2.053, 6.909, 9.912], [-1.008, 2.376, 11.636], [-0.61, 9.777, 11.872], [0.387, 4.79, 12.07], [1.451, 2.559, 12.062], [-2.252, 3.944, 12.986], [1.735, 6.637, 13.2], [-2.233, 6.233, 13.408], [-0.346, 8.136, 14.319], [-0.286, 5.33, 14.553], [-0.193, 2.591, 14.451], [3.69, 5.299, 14.58], [1.693, 6.724, 16.004], [-2.22, 3.899, 16.045], [-2.213, 6.735, 16.019], [1.707, 3.929, 16.007], [-0.27, 8.088, 17.457], [-0.256, 2.541, 17.459], [-0.25, 5.308, 17.434], [3.649, 5.31, 17.431], [1.699, 6.687, 18.932], [-2.223, 6.685, 18.924], [1.697, 3.927, 18.95], [-2.222, 3.929, 18.934], [-0.264, 5.307, 20.422], [3.658, 5.306, 20.423], [-0.265, 2.533, 20.336], [-0.261, 8.077, 20.33], [1.697, 3.918, 21.852], [-2.223, 3.917, 21.847], [-2.224, 6.682, 21.849], [1.698, 6.681, 21.85]]}}, {"contact_face": "(100)", "contact_strains_percent": [3.4, -2.5], "area_angstrom2": 65.2, "formula": "Ge39Pt44Si38Zr12", "electron_barrier_eV": 0.56, "hole_barrier_eV": 0.47, "interface_energy_J_per_m2": 0.23, "rough_electron_barriers_at_the_semiconductors_upper_and_lower_faces_from_the_field_in_its_middle_eV": [0.35, 0.77], "k_mesh": [6, 2, 1], "largest_force_eV_per_angstrom": 0.109, "relaxation_settled": true, "thickest_mixed_layer_angstrom": 1.1, "contact_atoms": 56, "contact_atoms_over_3.6_angstrom_from_the_semiconductors": 31, "structure_from_the_learned_potential": {"lattice_angstrom": [[0.0, 5.545, 0.0], [-11.762, 0.0, 0.0], [-0.017, -2.512, 39.166]], "species": ["Zr", "Zr", "Pt", "Pt", "Zr", "Zr", "Pt", "Pt", "Pt", "Pt", "Pt", "Pt", "Pt", "Pt", "Si", "Si", "Pt", "Pt", "Ge", "Ge", "Ge", "Ge", "Ge", "Ge", "Si", "Si", "Si", "Si", "Si", "Si", "Ge", "Ge", "Ge", "Si", "Si", "Si", "Ge", "Ge", "Ge", "Si", "Si", "Si", "Ge", "Ge", "Ge", "Si", "Si", "Si", "Ge", "Ge", "Ge", "Si", "Si", "Si", "Ge", "Ge", "Ge", "Si", "Si", "Si", "Ge", "Ge", "Ge", "Si", "Si", "Si", "Ge", "Ge", "Ge", "Si", "Si", "Si", "Ge", "Ge", "Ge", "Ge", "Ge", "Si", "Ge", "Si", "Si", "Si", "Si", "Ge", "Si", "Ge", "Ge", "Ge", "Ge", "Ge", "Si", "Si", "Si", "Pt", "Pt", "Pt", "Pt", "Pt", "Pt", "Pt", "Pt", "Pt", "Pt", "Pt", "Zr", "Pt", "Zr", "Zr", "Zr", "Pt", "Pt", "Pt", "Pt", "Pt", "Pt", "Pt", "Pt", "Pt", "Pt", "Pt", "Pt", "Zr", "Zr", "Zr", "Zr", "Pt", "Pt", "Pt", "Pt", "Pt", "Pt", "Pt", "Pt"], "cartesian_positions_angstrom": [[-9.791, 4.366, -15.485], [-3.912, 4.197, -15.352], [-9.789, 1.612, -15.561], [-3.91, 1.491, -15.536], [-1.006, 1.608, -15.362], [-6.804, 1.606, -15.358], [-6.848, 4.329, -15.523], [-0.968, 4.332, -15.522], [-11.215, 0.246, -13.507], [-8.364, 0.246, -13.508], [-8.352, 3.013, -13.462], [-11.23, 3.012, -13.46], [-5.533, 5.444, -13.344], [-2.29, 5.449, -13.348], [-3.915, 1.658, -13.197], [-9.789, 1.672, -12.186], [-2.019, 2.607, -12.174], [-5.807, 2.61, -12.17], [-0.509, 4.482, -11.74], [-7.317, 4.48, -11.736], [-3.908, 4.193, -11.705], [-2.007, 1.501, -9.944], [-5.819, 1.501, -9.941], [-9.795, 1.3, -9.829], [-3.913, 5.575, -9.732], [-7.746, 5.611, -9.683], [-0.082, 5.61, -9.685], [-9.797, 2.789, -7.919], [-5.842, 2.766, -7.879], [-1.99, 2.766, -7.88], [-3.915, 4.184, -7.797], [-0.031, 4.137, -7.818], [-7.799, 4.136, -7.818], [0.004, 0.003, -5.878], [-7.842, 0.002, -5.878], [-3.918, 0.016, -5.855], [-1.958, 1.393, -5.898], [-9.798, 1.403, -5.919], [-5.876, 1.392, -5.897], [-9.802, 2.772, -3.921], [-5.881, 2.772, -3.921], [-1.96, 2.772, -3.921], [0.0, 4.158, -3.921], [-7.841, 4.158, -3.921], [-3.921, 4.158, -3.921], [-7.841, 0.0, -1.96], [-3.921, 0.0, -1.96], [0.0, 0.0, -1.96], [-9.802, 1.386, -1.96], [-5.881, 1.386, -1.96], [-1.96, 1.386, -1.96], [-5.881, 2.772, 0.0], [-1.96, 2.772, 0.0], [-9.802, 2.772, 0.0], [-7.841, 4.158, 0.0], [-3.921, 4.158, 0.0], [0.0, 4.158, 0.0], [-3.921, 0.0, 1.96], [0.0, 0.0, 1.96], [-7.841, 0.0, 1.96], [-5.881, 1.386, 1.96], [-1.96, 1.386, 1.96], [-9.802, 1.386, 1.96], [-1.96, 2.772, 3.921], [-9.802, 2.772, 3.921], [-5.881, 2.772, 3.921], [-3.921, 4.158, 3.921], [0.0, 4.158, 3.921], [-7.841, 4.158, 3.921], [-0.027, 0.027, 5.838], [-7.823, 0.028, 5.837], [-3.924, -0.02, 5.918], [-1.991, 1.406, 5.923], [-9.805, 1.378, 5.886], [-5.855, 1.405, 5.922], [-7.837, 4.131, 7.724], [-0.014, 4.131, 7.726], [-9.808, 2.8, 7.824], [-3.925, 4.183, 7.942], [-5.877, 2.775, 7.933], [-1.976, 2.774, 7.934], [-11.75, 5.57, 9.578], [-7.866, 5.57, 9.577], [-9.807, 1.45, 9.794], [-3.927, 5.582, 9.929], [-1.909, 1.381, 9.921], [-5.943, 1.382, 9.92], [-11.015, 4.538, 11.549], [-8.592, 4.539, 11.549], [-3.926, 4.626, 12.163], [-1.344, 1.817, 12.26], [-6.509, 1.815, 12.261], [-9.807, 1.795, 12.293], [-8.114, 3.149, 13.46], [-11.5, 3.153, 13.464], [-11.481, 0.431, 13.491], [-8.134, 0.426, 13.496], [-2.544, 3.227, 13.692], [-5.31, 3.226, 13.696], [-5.317, 0.429, 13.734], [-2.537, 0.429, 13.735], [-9.807, 4.577, 15.536], [-6.881, 1.822, 15.717], [-0.972, 1.823, 15.717], [-9.809, 1.809, 15.528], [-3.925, 4.597, 15.827], [-3.925, 1.832, 15.727], [-0.997, 4.583, 15.682], [-6.854, 4.583, 15.684], [-11.236, 0.432, 17.625], [-8.378, 3.204, 17.632], [-5.425, 0.436, 17.726], [-2.431, 3.203, 17.727], [-2.426, 0.436, 17.726], [-11.235, 3.205, 17.632], [-8.377, 0.433, 17.626], [-5.42, 3.203, 17.728], [-0.963, 1.817, 19.683], [-9.806, 4.606, 19.662], [-6.886, 1.817, 19.684], [-3.924, 4.589, 19.712], [-0.962, 4.588, 19.683], [-9.805, 1.83, 19.691], [-6.89, 4.588, 19.683], [-3.925, 1.818, 19.715], [-11.296, 0.449, 21.678], [-8.319, 3.237, 21.684], [-5.398, 0.413, 21.717], [-2.455, 3.17, 21.71], [-2.452, 0.415, 21.72], [-11.294, 3.238, 21.683], [-8.316, 0.449, 21.679], [-5.395, 3.169, 21.71]]}, "structure_relaxed_in_r2scan": {"lattice_angstrom": [[0.0, 5.545, 0.0], [-11.762, 0.0, 0.0], [-0.015, -2.55, 39.104]], "species": ["Zr", "Zr", "Pt", "Pt", "Zr", "Zr", "Pt", "Pt", "Pt", "Pt", "Pt", "Pt", "Pt", "Pt", "Si", "Si", "Pt", "Pt", "Ge", "Ge", "Ge", "Ge", "Ge", "Ge", "Si", "Si", "Si", "Si", "Si", "Si", "Ge", "Ge", "Ge", "Si", "Si", "Si", "Ge", "Ge", "Ge", "Si", "Si", "Si", "Ge", "Ge", "Ge", "Si", "Si", "Si", "Ge", "Ge", "Ge", "Si", "Si", "Si", "Ge", "Ge", "Ge", "Si", "Si", "Si", "Ge", "Ge", "Ge", "Si", "Si", "Si", "Ge", "Ge", "Ge", "Si", "Si", "Si", "Ge", "Ge", "Ge", "Ge", "Ge", "Si", "Ge", "Si", "Si", "Si", "Si", "Ge", "Si", "Ge", "Ge", "Ge", "Ge", "Ge", "Si", "Si", "Si", "Pt", "Pt", "Pt", "Pt", "Pt", "Pt", "Pt", "Pt", "Pt", "Pt", "Pt", "Zr", "Pt", "Zr", "Zr", "Zr", "Pt", "Pt", "Pt", "Pt", "Pt", "Pt", "Pt", "Pt", "Pt", "Pt", "Pt", "Pt", "Zr", "Zr", "Zr", "Zr", "Pt", "Pt", "Pt", "Pt", "Pt", "Pt", "Pt", "Pt"], "cartesian_positions_angstrom": [[-9.792, 4.396, -15.486], [-3.912, 4.285, -15.373], [-9.792, 1.624, -15.565], [-3.909, 1.601, -15.581], [-1.071, 1.625, -15.296], [-6.748, 1.624, -15.292], [-6.846, 4.362, -15.538], [-0.977, 4.363, -15.538], [-11.23, 0.243, -13.535], [-8.356, 0.242, -13.533], [-8.358, 3.018, -13.516], [-11.226, 3.019, -13.517], [-5.514, 5.383, -13.29], [-2.311, 5.385, -13.292], [-3.914, 1.63, -13.25], [-9.793, 1.665, -12.224], [-2.018, 2.59, -12.142], [-5.806, 2.592, -12.141], [-0.444, 4.413, -11.74], [-7.383, 4.412, -11.736], [-3.911, 4.121, -11.639], [-2.01, 1.482, -9.916], [-5.822, 1.482, -9.916], [-9.796, 1.311, -9.847], [-3.916, 5.563, -9.714], [-7.764, 5.596, -9.701], [-0.068, 5.596, -9.702], [-9.798, 2.794, -7.925], [-5.845, 2.767, -7.869], [-1.989, 2.768, -7.869], [-3.917, 4.182, -7.776], [-0.033, 4.144, -7.815], [-7.801, 4.144, -7.815], [0.006, 0.004, -5.875], [-7.843, 0.004, -5.875], [-3.918, 0.017, -5.845], [-1.957, 1.389, -5.892], [-9.799, 1.406, -5.924], [-5.88, 1.389, -5.892], [-9.802, 2.772, -3.921], [-5.881, 2.772, -3.921], [-1.96, 2.772, -3.921], [0.0, 4.158, -3.921], [-7.841, 4.158, -3.921], [-3.921, 4.158, -3.921], [-7.841, 0.0, -1.96], [-3.921, 0.0, -1.96], [0.0, 0.0, -1.96], [-9.802, 1.386, -1.96], [-5.881, 1.386, -1.96], [-1.96, 1.386, -1.96], [-5.881, 2.772, 0.0], [-1.96, 2.772, 0.0], [-9.802, 2.772, 0.0], [-7.841, 4.158, 0.0], [-3.921, 4.158, 0.0], [0.0, 4.158, 0.0], [-3.921, 0.0, 1.96], [0.0, 0.0, 1.96], [-7.841, 0.0, 1.96], [-5.881, 1.386, 1.96], [-1.96, 1.386, 1.96], [-9.802, 1.386, 1.96], [-1.96, 2.772, 3.921], [-9.802, 2.772, 3.921], [-5.881, 2.772, 3.921], [-3.921, 4.158, 3.921], [0.0, 4.158, 3.921], [-7.841, 4.158, 3.921], [-0.023, 0.019, 5.842], [-7.821, 0.019, 5.842], [-3.922, -0.019, 5.921], [-1.988, 1.404, 5.925], [-9.803, 1.376, 5.889], [-5.856, 1.404, 5.926], [-7.835, 4.129, 7.731], [-0.01, 4.129, 7.732], [-9.804, 2.8, 7.829], [-3.923, 4.188, 7.949], [-5.873, 2.778, 7.934], [-1.973, 2.778, 7.934], [-11.75, 5.569, 9.581], [-7.859, 5.568, 9.581], [-9.805, 1.451, 9.812], [-3.924, 5.567, 9.952], [-1.902, 1.383, 9.932], [-5.946, 1.383, 9.932], [-10.994, 4.531, 11.535], [-8.618, 4.531, 11.535], [-3.925, 4.612, 12.209], [-1.352, 1.825, 12.287], [-6.498, 1.825, 12.287], [-9.806, 1.786, 12.286], [-8.116, 3.156, 13.453], [-11.496, 3.156, 13.453], [-11.491, 0.426, 13.487], [-8.121, 0.426, 13.487], [-2.533, 3.226, 13.75], [-5.317, 3.226, 13.75], [-5.318, 0.429, 13.768], [-2.532, 0.429, 13.768], [-9.806, 4.572, 15.54], [-6.873, 1.823, 15.705], [-0.978, 1.823, 15.705], [-9.806, 1.799, 15.518], [-3.926, 4.59, 15.806], [-3.925, 1.825, 15.725], [-0.981, 4.589, 15.669], [-6.87, 4.589, 15.669], [-11.232, 0.44, 17.603], [-8.379, 3.204, 17.607], [-5.425, 0.435, 17.696], [-2.426, 3.205, 17.702], [-2.426, 0.435, 17.696], [-11.233, 3.204, 17.607], [-8.38, 0.44, 17.603], [-5.426, 3.204, 17.703], [-0.955, 1.827, 19.639], [-9.806, 4.604, 19.626], [-6.896, 1.827, 19.64], [-3.926, 4.586, 19.662], [-0.958, 4.594, 19.65], [-9.806, 1.831, 19.684], [-6.893, 4.594, 19.65], [-3.926, 1.812, 19.675], [-11.295, 0.441, 21.628], [-8.311, 3.238, 21.628], [-5.418, 0.418, 21.618], [-2.463, 3.179, 21.654], [-2.432, 0.418, 21.618], [-11.302, 3.238, 21.627], [-8.318, 0.44, 21.628], [-5.388, 3.179, 21.655]]}}, {"contact_face": "(110)", "contact_strains_percent": [-2.5, -2.5], "area_angstrom2": 65.2, "formula": "Ge35Pt43Si39Zr13", "electron_barrier_eV": 0.74, "hole_barrier_eV": 0.29, "interface_energy_J_per_m2": 0.45, "k_mesh": [4, 4, 1], "largest_force_eV_per_angstrom": 0.045, "relaxation_settled": true, "thickest_mixed_layer_angstrom": 3.1, "contact_atoms": 56, "contact_atoms_over_3.6_angstrom_from_the_semiconductors": 24, "structure_from_the_learned_potential": {"lattice_angstrom": [[3.921, 5.545, 0.0], [-7.841, 5.545, 0.0], [1.894, -3.187, 37.692]], "species": ["Pt", "Pt", "Pt", "Pt", "Pt", "Pt", "Zr", "Pt", "Pt", "Pt", "Zr", "Zr", "Si", "Pt", "Pt", "Pt", "Pt", "Pt", "Ge", "Pt", "Si", "Ge", "Pt", "Si", "Ge", "Si", "Ge", "Si", "Ge", "Si", "Ge", "Ge", "Si", "Ge", "Si", "Ge", "Si", "Si", "Si", "Si", "Ge", "Ge", "Ge", "Si", "Si", "Si", "Ge", "Ge", "Ge", "Si", "Si", "Si", "Ge", "Ge", "Ge", "Si", "Si", "Si", "Ge", "Ge", "Ge", "Si", "Si", "Si", "Ge", "Ge", "Ge", "Si", "Si", "Si", "Ge", "Ge", "Ge", "Si", "Si", "Si", "Ge", "Ge", "Ge", "Ge", "Ge", "Ge", "Si", "Si", "Si", "Ge", "Si", "Si", "Ge", "Pt", "Si", "Zr", "Pt", "Si", "Pt", "Pt", "Pt", "Pt", "Si", "Pt", "Si", "Zr", "Pt", "Zr", "Pt", "Zr", "Pt", "Pt", "Pt", "Pt", "Pt", "Pt", "Pt", "Pt", "Pt", "Zr", "Zr", "Zr", "Pt", "Pt", "Pt", "Pt", "Pt", "Pt", "Pt", "Pt", "Pt", "Zr", "Zr", "Zr"], "cartesian_positions_angstrom": [[0.492, 4.331, -16.504], [-6.062, 6.222, -16.488], [-2.136, 3.395, -16.47], [-0.805, 8.024, -16.469], [-3.467, 7.129, -16.472], [3.066, 5.256, -16.493], [-4.099, 4.832, -14.998], [-1.509, 5.705, -15.039], [-2.774, 9.398, -15.031], [-0.188, 2.102, -15.011], [1.089, 6.541, -14.982], [-5.402, 8.498, -14.954], [-0.229, -0.036, -14.047], [-0.815, 8.024, -13.59], [-2.185, 3.384, -13.519], [-3.361, 7.158, -13.417], [-5.919, 6.213, -13.393], [1.828, 4.901, -12.776], [0.124, 3.08, -12.651], [-0.732, 5.408, -12.155], [1.044, 7.124, -12.127], [-3.238, 5.103, -12.026], [-3.57, 9.74, -11.975], [-5.275, 8.023, -11.905], [-1.857, 8.218, -11.414], [-3.852, 11.035, -10.05], [1.929, 6.822, -9.865], [-0.069, 5.474, -9.868], [-5.845, 6.946, -9.814], [-3.898, 5.567, -9.741], [-1.912, 6.878, -9.406], [-3.926, 9.802, -7.918], [-1.96, 2.698, -7.914], [-0.006, 4.074, -7.914], [-5.835, 8.333, -7.869], [-3.889, 4.121, -7.831], [-1.992, 8.424, -7.666], [-3.906, 5.543, -5.883], [-7.846, 5.561, -5.9], [-0.003, 5.501, -5.934], [-1.949, 6.917, -5.828], [-5.866, 6.941, -5.898], [1.946, 6.921, -5.899], [-1.96, 8.317, -3.921], [-5.881, 8.317, -3.921], [-1.96, 2.772, -3.921], [-3.921, 4.158, -3.921], [-3.921, 9.703, -3.921], [0.0, 4.158, -3.921], [-3.921, 5.545, -1.96], [0.0, 0.0, -1.96], [0.0, 5.545, -1.96], [-1.96, 6.931, -1.96], [-5.881, 6.931, -1.96], [1.96, 6.931, -1.96], [-1.96, 8.317, 0.0], [-5.881, 8.317, 0.0], [-1.96, 2.772, 0.0], [-3.921, 4.158, 0.0], [-3.921, 9.703, 0.0], [0.0, 4.158, 0.0], [-3.921, 5.545, 1.96], [-7.841, 5.545, 1.96], [0.0, 5.545, 1.96], [-1.96, 6.931, 1.96], [-5.881, 6.931, 1.96], [1.96, 6.931, 1.96], [-1.96, 8.317, 3.921], [1.96, 2.772, 3.921], [-1.96, 2.772, 3.921], [-3.921, 4.158, 3.921], [-3.921, 9.703, 3.921], [0.0, 4.158, 3.921], [-3.952, 5.598, 5.84], [-7.803, 5.542, 5.899], [-0.018, 5.511, 5.893], [-1.96, 6.936, 5.938], [-5.88, 6.996, 5.959], [1.95, 6.872, 5.812], [-3.979, 4.211, 7.746], [-0.024, 4.034, 7.796], [-3.878, 9.703, 7.866], [-2.06, 2.794, 7.685], [-5.833, 8.265, 8.074], [-1.918, 8.283, 7.978], [1.727, 6.58, 9.237], [-7.817, 5.693, 9.76], [-0.149, 5.27, 9.824], [-4.241, 5.367, 9.936], [-5.881, 7.266, 10.225], [-1.426, 7.507, 10.227], [-1.348, 2.582, 11.168], [-2.064, 5.322, 11.19], [-4.779, 9.395, 11.184], [-0.281, 9.033, 11.624], [0.766, 4.292, 11.779], [-7.245, 5.905, 12.172], [-3.065, 7.906, 11.982], [-5.107, 6.877, 12.798], [2.044, 6.39, 13.243], [-2.811, 2.987, 13.576], [-0.691, 6.228, 13.577], [-3.457, 5.406, 13.743], [-2.064, 9.745, 13.852], [-4.975, 9.151, 13.697], [0.248, 2.532, 13.968], [-2.826, 7.602, 15.312], [-1.542, 4.028, 15.368], [1.027, 4.87, 15.379], [-0.268, 8.479, 15.482], [-5.47, 6.7, 15.304], [3.722, 5.724, 15.353], [-2.21, 9.937, 16.81], [0.411, 2.529, 16.798], [-0.895, 6.236, 16.861], [-4.81, 9.002, 16.795], [1.746, 7.132, 16.796], [-3.526, 5.334, 16.849], [-2.853, 7.628, 18.282], [3.678, 5.777, 18.281], [-1.546, 3.91, 18.289], [-5.474, 6.709, 18.267], [1.076, 4.835, 18.294], [-0.228, 8.553, 18.308], [-4.81, 9.008, 19.74], [1.718, 7.157, 19.76], [-3.511, 5.321, 19.755], [0.406, 2.535, 19.79], [-0.883, 6.222, 19.747], [-2.205, 9.945, 19.727]]}, "structure_relaxed_in_r2scan": {"lattice_angstrom": [[3.921, 5.545, 0.0], [-7.841, 5.545, 0.0], [1.995, -2.593, 37.461]], "species": ["Pt", "Pt", "Pt", "Pt", "Pt", "Pt", "Zr", "Pt", "Pt", "Pt", "Zr", "Zr", "Si", "Pt", "Pt", "Pt", "Pt", "Pt", "Ge", "Pt", "Si", "Ge", "Pt", "Si", "Ge", "Si", "Ge", "Si", "Ge", "Si", "Ge", "Ge", "Si", "Ge", "Si", "Ge", "Si", "Si", "Si", "Si", "Ge", "Ge", "Ge", "Si", "Si", "Si", "Ge", "Ge", "Ge", "Si", "Si", "Si", "Ge", "Ge", "Ge", "Si", "Si", "Si", "Ge", "Ge", "Ge", "Si", "Si", "Si", "Ge", "Ge", "Ge", "Si", "Si", "Si", "Ge", "Ge", "Ge", "Si", "Si", "Si", "Ge", "Ge", "Ge", "Ge", "Ge", "Ge", "Si", "Si", "Si", "Ge", "Si", "Si", "Ge", "Pt", "Si", "Zr", "Pt", "Si", "Pt", "Pt", "Pt", "Pt", "Si", "Pt", "Si", "Zr", "Pt", "Zr", "Pt", "Zr", "Pt", "Pt", "Pt", "Pt", "Pt", "Pt", "Pt", "Pt", "Pt", "Zr", "Zr", "Zr", "Pt", "Pt", "Pt", "Pt", "Pt", "Pt", "Pt", "Pt", "Pt", "Zr", "Zr", "Zr"], "cartesian_positions_angstrom": [[0.491, 4.306, -16.468], [-6.039, 6.195, -16.493], [-2.12, 3.37, -16.464], [-0.787, 8.011, -16.433], [-3.458, 7.11, -16.438], [3.082, 5.228, -16.472], [-4.082, 4.806, -14.944], [-1.502, 5.673, -15.02], [-2.75, 9.385, -15.022], [-0.166, 2.053, -14.984], [1.087, 6.514, -14.936], [-5.423, 8.481, -14.913], [-0.265, -0.091, -14.048], [-0.826, 8.001, -13.543], [-2.162, 3.355, -13.521], [-3.364, 7.128, -13.404], [-5.95, 6.172, -13.438], [1.804, 4.845, -12.762], [0.085, 2.993, -12.477], [-0.702, 5.352, -12.062], [1.041, 7.085, -12.138], [-3.16, 5.069, -11.985], [-3.596, 9.751, -11.917], [-5.264, 7.995, -11.962], [-1.924, 8.214, -11.391], [-3.852, 11.03, -9.994], [1.904, 6.81, -9.854], [-0.085, 5.474, -9.786], [-5.852, 6.961, -9.839], [-3.915, 5.561, -9.733], [-1.93, 6.88, -9.374], [-3.944, 9.807, -7.882], [-1.961, 2.694, -7.892], [-0.019, 4.064, -7.864], [-5.843, 8.331, -7.859], [-3.89, 4.12, -7.815], [-2.003, 8.44, -7.644], [-3.909, 5.547, -5.878], [-7.85, 5.57, -5.881], [-0.005, 5.507, -5.916], [-1.951, 6.918, -5.823], [-5.869, 6.939, -5.896], [1.94, 6.921, -5.891], [-1.96, 8.317, -3.921], [-5.881, 8.317, -3.921], [-1.96, 2.772, -3.921], [-3.921, 4.158, -3.921], [-3.921, 9.703, -3.921], [0.0, 4.158, -3.921], [-3.921, 5.545, -1.96], [0.0, 0.0, -1.96], [0.0, 5.545, -1.96], [-1.96, 6.931, -1.96], [-5.881, 6.931, -1.96], [1.96, 6.931, -1.96], [-1.96, 8.317, 0.0], [-5.881, 8.317, 0.0], [-1.96, 2.772, 0.0], [-3.921, 4.158, 0.0], [-3.921, 9.703, 0.0], [0.0, 4.158, 0.0], [-3.921, 5.545, 1.96], [-7.841, 5.545, 1.96], [0.0, 5.545, 1.96], [-1.96, 6.931, 1.96], [-5.881, 6.931, 1.96], [1.96, 6.931, 1.96], [-1.96, 8.317, 3.921], [1.96, 2.772, 3.921], [-1.96, 2.772, 3.921], [-3.921, 4.158, 3.921], [-3.921, 9.703, 3.921], [0.0, 4.158, 3.921], [-3.918, 5.579, 5.849], [-7.803, 5.498, 5.896], [0.004, 5.507, 5.9], [-1.942, 6.929, 5.925], [-5.88, 6.946, 5.944], [1.991, 6.841, 5.798], [-3.887, 4.148, 7.73], [0.063, 3.97, 7.794], [-3.908, 9.667, 7.875], [-1.976, 2.72, 7.675], [-5.793, 8.116, 8.097], [-1.911, 8.307, 7.922], [1.732, 6.766, 9.513], [-7.825, 5.545, 9.87], [-0.189, 5.44, 9.707], [-4.065, 5.007, 10.018], [-5.824, 6.931, 10.154], [-1.466, 7.508, 10.143], [-0.382, 2.774, 10.659], [-1.912, 5.194, 11.279], [-4.919, 9.266, 11.057], [0.519, 8.318, 11.22], [0.908, 4.86, 11.851], [-7.35, 6.197, 12.392], [-3.187, 7.747, 11.712], [-5.245, 7.137, 12.83], [2.034, 7.1, 13.227], [-2.542, 3.786, 13.225], [-0.785, 6.744, 13.492], [-3.491, 5.891, 13.819], [-1.592, 9.719, 12.544], [-4.739, 9.469, 13.54], [0.37, 3.108, 13.849], [-2.701, 8.254, 15.106], [-1.445, 4.563, 15.246], [1.152, 5.404, 15.151], [-0.173, 9.085, 15.123], [-5.419, 7.267, 15.257], [3.813, 6.232, 15.164], [-2.093, 10.495, 16.659], [0.494, 3.114, 16.662], [-0.77, 6.833, 16.61], [-4.699, 9.549, 16.615], [1.844, 7.693, 16.543], [-3.416, 5.93, 16.668], [-2.724, 8.188, 18.1], [3.77, 6.355, 18.083], [-1.446, 4.493, 18.1], [-5.37, 7.29, 18.101], [1.175, 5.418, 18.096], [-0.105, 9.11, 18.069], [-4.699, 9.579, 19.551], [1.829, 7.729, 19.559], [-3.404, 5.884, 19.566], [0.514, 3.114, 19.611], [-0.768, 6.796, 19.554], [-2.093, 10.51, 19.512]]}}], "notes_on_the_results": {"notes": ["at hole barriers under 0.13 eV the Fermi level is inside r²SCAN's own valence band, whose holes may hold the barrier up", "in 1 of its 3 cells the two crystals have mixed, so the interface isn't abrupt: the barrier there is that of the mixed layer found, and not of the contact's own crystal and face, and the interface energy includes the heat of that reaction, as far as this thin cell and short search let it go", "the search could add or remove atoms at the chemical potentials given, as if from a reservoir, and the interface energy includes what that gained; had the two crystals been their only source, with pure elements left over, the same cells would give 0.92 J/m², or less if those elements reacted in turn"]}, "run_times": ["structure search with the learned potential PET-MAD, 3 runs (89 to 133 atoms): 558 to 601 s each on 16 vCPUs (AMD EPYC, Intel Xeon).", "r²SCAN relaxation in our DFT code, 3 runs (89 to 133 atoms): 242 to 1,294 s each on 16 vCPUs (Intel Xeon).", "r²SCAN single point in our DFT code (89 atoms): 246 s on 16 vCPUs (AMD EPYC).", "r²SCAN single point in our DFT code, 2 runs (130 to 133 atoms): 164 to 181 s each on 16 vCPUs (AMD EPYC)."]}